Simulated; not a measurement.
{"formula": "DyAl3C3", "space_group": "P6_3/mmc", "property": "Bader charges", "method": {"name": "r²SCAN, with Bader's analysis of the density", "program": "our DFT code", "known_error": "In our tests on ten compounds of lanthanides with 4f in the core, our DFT code's charge on the lanthanide was 0.03 to 0.08 e higher than VASP's, and no other element's differed by more."}, "notes": ["Sites are numbered by element in the order of the structure's list, and are given only where an element's atoms differ by 0.05 e or more.", "A Bader charge is not an oxidation state: in a salt it's usually smaller, and in an alloy it also counts how the atoms share the space.", "Our own script averages the atoms' charges, and gives any maximum of the density on a bond between two like atoms of a non-metal or metalloid to those atoms.", "The remaining notes are on the crystal's structure and ground state.", "Dy is calculated as trivalent, with its 4f electrons held in the core, so their moment and levels are left out. Its PAW file is pslibrary's, regenerated with an added f projector that was set by agreement with VASP."], "caution": "The crystal's structure or ground state is in some doubt; see the notes after the results.", "structure": {"cell": {"a": 3.419, "c": 17.266}, "sites": [["Dy", "2a", 0, 0, 0], ["Al", "2c", "1/3", "2/3", 0.25], ["Al", "4f", "1/3", "2/3", 0.6341], ["C", "2d", "1/3", "2/3", 0.75], ["C", "4f", "1/3", "2/3", 0.0933]], "relaxed_in": "r²SCAN", "starting_structure": "a calculated one from the Materials Project"}, "values": {"mean_charges_e": {"Dy": 1.74, "Al": 2.34, "C": -2.92}, "charges_of_unlike_sites_e": {"C1": -3.23, "C2": -2.77}, "mean_basin_volumes_Å3": {"Dy": 14.0, "Al": 4.5, "C": 20.0}}, "ground_state": {"method": "r²SCAN", "program": "our DFT code", "energy_above_hull_meV_per_atom": 0, "magnetic_order_without_4f_moments": "none"}, "notes_on_the_results": {"notes": ["The remaining notes are on the crystal's structure and ground state.", "In r²SCAN, a gap as narrow as this crystal's is often half the real one, or less."]}, "run_times": {"this_property": ["Our DFT code, r²SCAN single point with Bader charges (14 atoms, 363 k-points): 21 s on 4 vCPUs (AMD EPYC)."]}}